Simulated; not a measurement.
{"formula": "Ti5GeSi2", "space_group": "I4/mcm", "property": "phonon-limited electrical resistivity", "method": {"name": "An attempt at harmonic phonons and their coupling to the electrons by linear response in r²SCAN, without spin–orbit coupling, and then at the Boltzmann equation, whose result our own script scales to the converged plasma energy", "program": "dft", "known_error": "In our tests it gave 0.35 to 1.6 times the measured resistivities of 37 compounds, and typically 0.85 times."}, "notes": ["Spin fluctuations are left out, and if they are strong here they would add to the resistivity."], "caution": "Some of these results are doubtful; see the notes after them.", "structure": {"cell": {"a": 6.574, "c": 11.528}, "sites": [["Ti", "4c", 0, 0, 0], ["Ti", "16l", 0.1658, 0.6658, 0.1494], ["Ge", "4a", 0, 0, 0.25], ["Si", "8h", 0.3702, 0.8702, 0]], "relaxed_in": "r²SCAN", "starting_structure": "a calculated one from the Alexandria database"}, "values": {"resistivity_300K_microohm_cm": null}, "ground_state": {"method": "r²SCAN", "program": "dft", "energy_above_hull_meV_per_atom": 31, "magnetic_order": "antiferromagnetic"}, "notes_on_the_results": {"notes": ["No value is given. The ground state has moments, which a run in PBEsol didn't keep, and this calculation is of the crystal without them.", "The run's numbers follow all the same. They may be far off.", "The DFT code relaxed the crystal again in r²SCAN, where its volume is 0.4% smaller. Linear response gave its harmonic phonons and their coupling to the electrons, on a mesh that stands for a supercell 11 Å wide. The electrons' smearing of 0.4 eV, with which the phonons were calculated, can hide a weak charge-density wave. For the sums over the Fermi surface, the phonons and their coupling were interpolated onto a much denser mesh.", "By the Boltzmann equation, phonons give a perfect crystal 85.0 μΩ cm at 300 K, as the inverse of its mean conductivity. It is 73.1 in the plane of a and b, and 126 along c.", "Carriers, in r²SCAN: a plasma energy of 2.35 eV, 1.03 states per eV per atom at the Fermi level, and a root mean square speed of 0.18 × 10⁶ m/s. The plasma energy is a root mean square over directions. It is 2.53 in the plane of a and b, and 1.95 along c.", "Scattering: λ = 0.43, and λ_tr = 0.44 with each collision counted by how much it turns the current. Half of λ_tr comes from phonons under 21.9 meV. The lifetime, by Drude's formula, is 10.4 fs.", "In μΩ cm, the resistivity is 1207 λ_tr over the square of the plasma energy in eV, times 0.92 for how fully 300 K excites the phonons, and times 0.95 for the rest: the current favours the states that scatter least, and the bands change within kT of the Fermi level. With only the temperature and the phonons' excitation changed, as in Ziman's formula, it rises by 0.384% per K at 300 K, and falls to 10.1 μΩ cm at 77 K, where that formula errs high. Half of the resistivity at 77 K comes from phonons under 17.6 meV.", "The mean free path, weighted by the current, is 2.37 nm. That is so short that a real crystal's resistivity would begin to saturate, below this value. A square wire 8 nm wide along a, the best of three directions at right angles, would have 93.2 μΩ cm, if its walls scatter every electron diffusely. Wires in other directions may differ: in our two tests on cubic metals, they gave up to 7% more in NiAl, and about twice as much in ReO₃.", "By Drude's formula, the resistivity is scaled from the plasma energy on the Fermi surface's mesh to the converged one. The mean free path isn't scaled, and its change with the mesh isn't given. With an eighth of the points on the mesh for the Fermi surface, the resistivity comes out 1% lower, and changes by up to 8% along single directions, and the wire's differs by 1%. That is usually mostly the coarser mesh's own error, and no error bar. The full mesh's density of states is within 3% of the converged one. The phonons' own mesh wasn't refined. The phonons were calculated directly at none of the wavevectors that would double the primitive cell, so an instability there could be missed.", "The remaining notes are on the crystal's structure and ground state.", "DFT often gives a metal weak moments that the real one lacks, so this one's may not be real."]}, "run_times": {"this_property": ["r²SCAN single point, 2 runs (16 atoms): 6 s (36 k-points) and 16 s (432 k-points) on 4 vCPUs.", "r²SCAN relaxation (16 atoms, 144 k-points, 6 steps): 24 s on 4 vCPUs (AMD EPYC).", "r²SCAN DFPT electron–phonon coupling with its ground state, Boltzmann resistivity and Eliashberg equations (16 atoms, 243 k-points, 9-point q-mesh, 4,608-point fine k- and q-mesh): 9.2 h on 60 vCPUs (Intel Xeon).", "Together these used 553 vCPU-hours."]}}